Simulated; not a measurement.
{"formula": "CaLa6Se8", "space_group": "Fm-3m", "property": "electric field gradients and quadrupole couplings", "method": {"name": "r²SCAN+rVV10", "program": "dft", "known_error": "In our tests on 74 crystals, 83 quadrupole couplings of various elements lay typically 10% from the measured ones, and within 25% four times in five, though small ones can be far off."}, "notes": ["The gradients are for atoms at rest. Vzz is the tensor's principal value of largest size. A coupling is the size of eQVzz/h, for the isotope's tabulated quadrupole moment Q (Stone, IAEA, INDC(NDS)-0833, 2021). A site's number counts its element's sites in the structure's order."], "caution": "Some of these results are doubtful; see the notes after them.", "structure": {"cell": {"a": 12.104}, "sites": [["Ca", "4a", 0, 0, 0], ["La", "24d", 0, 0.25, 0.25], ["Se", "8c", 0.25, 0.25, 0.25], ["Se", "24e", 0.2452, 0, 0]], "relaxed_in": "r²SCAN+rVV10", "starting_structure": "a guess, made by putting other elements into a known structure and scaling its cell"}, "values": {"sites": {"Ca": {"Vzz_1e21_V_per_m2": 0.0}, "La": {"Vzz_1e21_V_per_m2": -1.38, "asymmetry": 0.11, "Vzz_axis": "along ⟨110⟩", "isotope": "139La", "quadrupole_coupling_size_MHz": 6.85, "highest_NQR_line_MHz": 1.47}, "Se1": {"Vzz_1e21_V_per_m2": 0.0}, "Se2": {"Vzz_1e21_V_per_m2": -0.87, "asymmetry": 0.0}}}, "ground_state": {"method": "r²SCAN+rVV10", "program": "dft", "energy_above_hull_meV_per_atom": 21, "magnetic_order": "none"}, "notes_on_the_results": {"notes": ["Among the atoms of La, Vzz lies along 6 different directions.", "At Se2, a coarser mesh of k-points may change the gradient by up to a quarter, or by 0.04 × 10²¹ V/m² where it is small."]}, "run_times": {"this_property": ["r²SCAN+rVV10 single point with electric field gradients (15 atoms, 432 k-points): 16 s on 16 vCPUs (Intel Xeon).", "r²SCAN+rVV10 single point with electric field gradients (15 atoms, 6×6×6 k-mesh): 34 s on 4 vCPUs (Intel Xeon).", "Together these used 6.5 vCPU-minutes."]}}